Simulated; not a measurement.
{"conductor": "NiAl (CsCl type)", "boundary": "Σ3 (111)[1-10] symmetric tilt boundary", "disorientation_deg": 60.0, "guest": "Cl in place of Ni", "series": ["The resistance that guests add to the Σ3 (111)[1-10] symmetric tilt boundary of NiAl (CsCl type)", "The resistance that Cl adds to conductors' grain boundaries"], "method": "Landauer transmission at zero bias between two semi-infinite perfect crystals, from plane-wave PAW DFT in our DFT code, in r²SCAN, PBEsol and LAK (the meta-GGA of Lebeda, Aschebrock and Kümmel), all on one structure. The junction's potential comes from a slab of 61 atoms, with about 15 Å or more of each crystal, k-points that span 38 Å or more, a Gaussian smearing of 0.1 eV and no search for lower electronic states. Each crystal's potential comes from a bulk run of its own. The plane waves fade out smoothly around 480 eV in r²SCAN, 390 eV in PBEsol and 570 eV in LAK. The conductance per area, G, is averaged over the electrons' energies at 300 K, with the atoms at rest, and is summed over 1,844 inequivalent k-points in r²SCAN, which the program refined. With G₁ and G₂ the perfect crystals' ballistic conductances, the specific resistance is 1/G − (1/G₁ + 1/G₂)/2, a formula that takes the arriving electrons' directions to be randomised. 1 fΩ m² is 10⁻¹⁵ Ω m². Those sizes and methods are of the cell with 7.04 guests per nm². The clean boundary has the same cutoffs, in its own repeat.", "structure_found_by": "The clean boundary is flat, ordered and at 0 K. 665 trials on interatomic potentials, ranked by the learned potential PET-MAD, proposed its forms, at the crystal's own composition. r²SCAN relaxed the best in a periodic bicrystal, whose boundaries are about 14 Å apart, and this is the lowest that ended soundly, or the simplest that ties with it. It was then set between two perfect crystals at r²SCAN's lattice, which were held at the offset of that bicrystal's grains, and r²SCAN relaxed the 21 Å between them again, in a slab with about 7 Å or more of each. At 1.76 guests per nm², a learned potential proposed the guest's sites, r²SCAN relaxed 2 of them, and the lowest sound one was taken. Each denser cell starts from that site in a smaller repeat, with no new search, so it needn't be the lowest form at its coverage, and whether it would form wasn't calculated. Every cell was relaxed as a bicrystal with guests at one of its two boundaries, whose grains could part and slide, and then between perfect crystals as the clean one was. The guests are an ordered array, and not a random one. The dilute guest had no moment over 0.1 μB, so no cell has spin.", "tests": "On 15 ordered grain boundaries in 11 conductors, 25 Å of each crystal in the slab changed the resistance by at most 0.5%. Relaxing a region about 10 Å thicker around each of those boundaries changed its resistance by at most 2%. As a second code, SIESTA with TBtrans repeated 200 of our smaller ordered boundaries in PBEsol, on the same structures and by the same formula. Of those, 95 had a guest, and 183 were drawn at random. It gave no result on 2 more. Our DFT code's whole resistance differed from SIESTA's by a median 1.3%, and by at most 20%. In seven null tests, in which the guest was the host's own atom in a shaken supercell, the resistance came within 1.5% of the clean boundary's, and our margin for a real change is twice that. Without the refined run, what the guests add in the main method moved by a median 0.2% of the clean boundary's resistance, and by at most 3%, in 51 cells of 19 cases. A null test at copper's coherent twin was then 3.6% off, so without that run the margin is 7% at a boundary that reflects under a tenth.", "lab_check": "We found no usable measurement of what a known amount of an impurity adds to a boundary's resistance. On elemental metals' clean boundaries this method missed its lab check, as in earlier studies, since real polycrystals resisted up to several times as much.", "the_dilute_site": {"about": "In r²SCAN, PBEsol and RPBE, on r²SCAN's structures, scaled to each method's lattice, at a fixed length and at 0 K. A negative energy favours the boundary over the guest's lowest such site in the bulk. In 20 tests, twice the area moved such an energy by about 0.04 eV on average (3 to 6% of the mean size), and by 0.2 eV at most. The lab check above isn't of these energies.", "sort": "in place of Ni", "distance_from_the_boundary's_plane_A": 0.64, "segregation_energy_eV": {"r²SCAN": -1.7, "PBEsol": -1.38, "RPBE": -1.4}}, "by_coverage": [{"guests_per_nm2": 1.76, "guests'_spacing_along_their_rows_and_between_those_A": [8.1, 7.0], "doubts": ["Some of these results are doubtful; see the notes after them."], "results": {"r²SCAN": {"specific_resistance_fOhm_m2": 1.13, "conductance_per_fOhm_m2": 0.4871, "perfect_crystal's_ballistic_conductance_per_fOhm_m2": 1.08, "percent_of_channels_reflected": 54.9, "program's_estimate_of_the_k_sum's_error_in_the_conductance_percent": 0.7}, "PBEsol": {"specific_resistance_fOhm_m2": 1.07, "conductance_per_fOhm_m2": 0.5018, "perfect_crystal's_ballistic_conductance_per_fOhm_m2": 1.08, "percent_of_channels_reflected": 53.6, "program's_estimate_of_the_k_sum's_error_in_the_conductance_percent": 0.8}, "LAK": {"specific_resistance_fOhm_m2": 1.18, "conductance_per_fOhm_m2": 0.4741, "perfect_crystal's_ballistic_conductance_per_fOhm_m2": 1.08, "percent_of_channels_reflected": 56.0, "program's_estimate_of_the_k_sum's_error_in_the_conductance_percent": 0.7}}, "clean_boundary's_specific_resistance_fOhm_m2": {"r²SCAN": 0.7, "PBEsol": 0.679, "LAK": 0.718}, "added_resistance_fOhm_m2": {"r²SCAN": 0.427, "PBEsol": 0.39, "LAK": 0.463}, "added_as_percent_of_the_clean": {"r²SCAN": 61, "PBEsol": 57, "LAK": 64}, "agreement": "All 3 methods with a value have it raise the resistance, by 57% to 64%.", "in_r²SCAN": {"guest's_neighbours_within_1.25_times_its_shortest_bonds_A": {"Ni": [2.1], "Al": [2.36, 2.54, 2.54]}, "widening_over_the_clean_boundary_A": 0.19, "grains'_slide_from_the_start_A": 0.07, "largest_change_in_a_distance_under_3.5_A_from_the_start_A": 0.07, "guest's_Bader_charge_e": -1.04}, "notes_on_the_results": {"doubts": ["In r²SCAN and PBEsol and LAK this cell or the clean one lacks the second, refined self-consistent run, so their difference is less sure."]}}, {"guests_per_nm2": 3.52, "guests'_spacing_along_their_rows_and_between_those_A": [4.0, 7.0], "doubts": ["Some of these results are doubtful; see the notes after them."], "results": {"r²SCAN": {"specific_resistance_fOhm_m2": 2.0, "conductance_per_fOhm_m2": 0.3418, "perfect_crystal's_ballistic_conductance_per_fOhm_m2": 1.08, "percent_of_channels_reflected": 68.4, "program's_estimate_of_the_k_sum's_error_in_the_conductance_percent": 0.8}, "PBEsol": {"specific_resistance_fOhm_m2": 1.82, "conductance_per_fOhm_m2": 0.3649, "perfect_crystal's_ballistic_conductance_per_fOhm_m2": 1.09, "percent_of_channels_reflected": 66.4, "program's_estimate_of_the_k_sum's_error_in_the_conductance_percent": 0.8}, "LAK": {"specific_resistance_fOhm_m2": 2.16, "conductance_per_fOhm_m2": 0.3237, "perfect_crystal's_ballistic_conductance_per_fOhm_m2": 1.08, "percent_of_channels_reflected": 70.0, "program's_estimate_of_the_k_sum's_error_in_the_conductance_percent": 0.8}}, "clean_boundary's_specific_resistance_fOhm_m2": {"r²SCAN": 0.7, "PBEsol": 0.679, "LAK": 0.718}, "added_resistance_fOhm_m2": {"r²SCAN": 1.3, "PBEsol": 1.14, "LAK": 1.45}, "added_as_percent_of_the_clean": {"r²SCAN": 186, "PBEsol": 168, "LAK": 201}, "agreement": "All 3 methods with a value have it raise the resistance, by 168% to 201%.", "in_r²SCAN": {"guest's_neighbours_within_1.25_times_its_shortest_bonds_A": {"Ni": [2.19], "Al": [2.4, 2.66]}, "widening_over_the_clean_boundary_A": 0.6, "grains'_slide_from_the_start_A": 0.76, "largest_change_in_a_distance_under_3.5_A_from_the_start_A": 0.99, "guest's_Bader_charge_e": -0.91}, "notes_on_the_results": {"doubts": ["From its start at the searched site the grains slid by 0.8 Å, and neighbours' distances changed by up to 1.0 Å. So the boundary has changed its form, and the added resistance includes that.", "In r²SCAN and PBEsol and LAK this cell or the clean one lacks the second, refined self-consistent run, so their difference is less sure."]}}, {"guests_per_nm2": 7.04, "guests'_spacing_along_their_rows_and_between_those_A": [4.0, 3.5], "doubts": ["Some of these results are doubtful; see the notes after them."], "results": {"r²SCAN": {"specific_resistance_fOhm_m2": 14.4, "conductance_per_fOhm_m2": 0.06541, "perfect_crystal's_ballistic_conductance_per_fOhm_m2": 1.08, "percent_of_channels_reflected": 93.9, "program's_estimate_of_the_k_sum's_error_in_the_conductance_percent": 0.9}, "PBEsol": {"specific_resistance_fOhm_m2": 10.8, "conductance_per_fOhm_m2": 0.08515, "perfect_crystal's_ballistic_conductance_per_fOhm_m2": 1.08, "percent_of_channels_reflected": 92.1, "program's_estimate_of_the_k_sum's_error_in_the_conductance_percent": 0.9}, "LAK": {"specific_resistance_fOhm_m2": 16.8, "conductance_per_fOhm_m2": 0.05652, "perfect_crystal's_ballistic_conductance_per_fOhm_m2": 1.08, "percent_of_channels_reflected": 94.8, "program's_estimate_of_the_k_sum's_error_in_the_conductance_percent": 0.9}}, "clean_boundary's_specific_resistance_fOhm_m2": {"r²SCAN": 0.7, "PBEsol": 0.679, "LAK": 0.718}, "added_resistance_fOhm_m2": {"r²SCAN": 13.7, "PBEsol": 10.1, "LAK": 16.0}, "added_as_percent_of_the_clean": {"r²SCAN": 1953, "PBEsol": 1493, "LAK": 2236}, "agreement": "All 3 methods with a value have it raise the resistance, by 1493% to 2236%.", "in_r²SCAN": {"guest's_neighbours_within_1.25_times_its_shortest_bonds_A": {"Al": [2.31, 2.31]}, "widening_over_the_clean_boundary_A": 2.45, "grains'_slide_from_the_start_A": 2.31, "largest_change_in_a_distance_under_3.5_A_from_the_start_A": 2.99, "guest's_Bader_charge_e": -0.93}, "notes_on_the_results": {"doubts": ["From its start at the searched site the grains slid by 2.3 Å, and neighbours' distances changed by up to 3.0 Å. So the boundary has changed its form, and the added resistance includes that.", "The guests push the grains 2.5 Å further apart, so they may have parted them, and no method here has dispersion.", "In r²SCAN and PBEsol and LAK this cell or the clean one lacks the second, refined self-consistent run, so their difference is less sure."]}}], "the_boundary": {"about": "In r²SCAN, for the clean boundary in the periodic bicrystal. A bond joins unlike atoms within 3.1 Å. An atom is disturbed if its neighbours lie, as a root mean square, over a tenth of the shortest bond from their places in either grain.", "lattice_constants_A": [2.864, 2.864, 2.864], "energy_J_m2": 0.834, "excess_volume_A3_per_A2": 0.34, "repeat's_area_A2": 14.2, "the_boundary's_plane_is": "a mirror", "disturbed_atoms_per_nm2": 35.2, "net_bonds_missing_per_nm2": 14.1, "shortest_distances_A": {"bicrystal": {"Al–Al": 2.83, "Al–Ni": 2.34, "Ni–Ni": 2.36}, "bulk": {"Al–Al": 2.86, "Al–Ni": 2.48, "Ni–Ni": 2.86}}}, "structure_at_7.04_guests_per_nm2": {"guest's_place_among_the_atoms_between_counted_from_0": 11, "repeat_in_the_plane_A": [[4.05, 0.0, 0.0], [2.025, 3.5074, 0.0]], "lower_crystal": {"fills_the_heights_below_A": 2.995, "vectors_A": [[-2.025, 3.5074, 0.0], [-4.05, 0.0, 0.0], [-2.025, 1.1691, 1.6534]], "atoms_A": [["Ni", 3.072, 1.665, 4.235], ["Al", 3.072, 1.665, 6.715]]}, "atoms_between_A": [["Al", 5.097, 2.833, 3.399], ["Ni", 3.071, 1.664, 4.224], ["Al", 1.046, 0.494, 5.073], ["Ni", 5.095, 2.832, 5.858], ["Al", 3.071, 1.662, 6.693], ["Ni", 1.047, 0.493, 7.597], ["Al", 5.096, 2.831, 8.316], ["Ni", 3.071, 1.661, 9.168], ["Al", 1.036, 0.486, 10.151], ["Ni", 5.087, 2.825, 10.674], ["Al", 3.042, 1.645, 11.637], ["Cl", 3.456, 1.87, 13.902], ["Al", 3.037, 1.631, 16.16], ["Ni", 5.083, 2.812, 17.122], ["Al", 1.031, 0.473, 17.641], ["Ni", 3.066, 1.647, 18.632], ["Al", 5.09, 2.815, 19.476], ["Ni", 1.041, 0.477, 20.195], ["Al", 3.064, 1.645, 21.104], ["Ni", 5.088, 2.813, 21.924], ["Al", 1.039, 0.475, 22.724], ["Ni", 3.064, 1.644, 23.578], ["Al", 5.089, 2.813, 24.387], ["Ni", 1.039, 0.475, 25.211], ["Al", 3.064, 1.643, 26.044]], "upper_crystal": {"fills_the_heights_above_A": 26.451, "vectors_A": [[2.025, -3.5074, 0.0], [4.05, 0.0, 0.0], [2.025, -1.1691, 1.6534]], "atoms_A": [["Ni", 3.063, 3.981, 20.25], ["Al", 3.063, 3.981, 22.73]]}}, "run_times": ["r²SCAN relaxation between two leads, in our DFT code, 2 runs (41 atoms): 14 to 97 s each on 16 vCPUs (AMD EPYC, Intel Xeon 6975P-C).", "r²SCAN relaxation of a bicrystal and its third vector, in our DFT code, 2 runs (128 atoms): 12 to 74 s each on 32 vCPUs (AMD EPYC).", "r²SCAN relaxation between two leads, in our DFT code, 2 runs (82 to 156 atoms): 90 to 211 s each on 32 vCPUs (AMD EPYC, Intel Xeon).", "r²SCAN transmission in our DFT code, 2 runs (122 to 236 atoms): 60 to 188 s each on one H100.", "PBEsol transmission in our DFT code, 2 runs (122 to 236 atoms): 51 to 147 s each on one H100.", "LAK transmission in our DFT code, 2 runs (122 to 236 atoms): 90 to 311 s each on one H100.", "r²SCAN transmission in our DFT code, 2 runs (61 atoms): 159 to 1,708 s each on 16 vCPUs (Intel Xeon 6975P-C, Intel Xeon Platinum 8488C).", "PBEsol transmission in our DFT code, 2 runs (61 atoms): 207 to 1,129 s each on 16 vCPUs (Intel Xeon, Intel Xeon 6975P-C).", "LAK transmission in our DFT code, 2 runs (61 atoms): 148 to 1,015 s each on 16 vCPUs (AMD EPYC).", "r²SCAN relaxation of a bicrystal and its third vector, in our DFT code, 4 runs (32 to 64 atoms): 16 to 319 s each on 16 vCPUs (Intel Xeon, Intel Xeon 6975P-C)."]}